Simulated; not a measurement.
{"formula": "Hf6PtAl2", "space_group": "P-62m", "property": "surface energy and work function", "of": {"face": "(1 0 -1 0)", "terminations": ["half a plane of Hf, with Al at 0.46 Å, Hf at 0.90 Å and Hf at 2.29 Å beneath it as cut", "half a plane of Hf, with Hf2Pt at 1.83 Å beneath it as cut"]}, "method": {"name": "r²SCAN on a slab", "program": "dft", "known_error": "In our r²SCAN tests, work functions were 0.2 eV too low on average and up to 0.7 (37 faces of 16 crystals), and five elements' mean surface energies within 21% of measurement; compounds' are untested."}, "notes": ["The surface stress is rough: in our test on one face of a metal, it went from 0.8 to 1.9 N/m with the mesh and the thickness.", "The cut leaves half of one plane on each side, and a face that ends in a whole plane can have very different values.", "The cut breaks 18.9 Hf–Hf (3.13 to 3.25 Å), 15.1 Hf–Al (2.94 Å) and 7.6 Hf–Pt (2.69 to 3.16 Å) bonds per nm², for the two new faces together.", "The slab's two sides differ, so its energy and stress are their means, and any pair of numbers is in the order of the terminations.", "The slab is bare and stoichiometric. A learned potential (PET-OMat) chose its cut and starting positions, from which r²SCAN relaxed it, with its middle held. A reconstruction may have been missed, and no other thickness was tried.", "The values leave out spin–orbit coupling."], "structure": {"cell": {"a": 7.919, "c": 3.34}, "sites": [["Hf", "3f", 0.3988, 0, 0], ["Hf", "3g", 0.7331, 0, 0.5], ["Pt", "1a", 0, 0, 0], ["Al", "2d", "1/3", "2/3", 0.5]], "relaxed_in": "r²SCAN", "starting_structure": "a calculated one from the Materials Project", "slab": {"atoms": 36, "thickness_A": 13.7, "surface_cell": {"a": 3.34, "b": 15.84, "gamma": 90.0}}}, "values": {"mean_surface_energy_J_per_m2": 2.09, "work_function_eV": [3.93, 3.85], "mean_tensile_surface_stress_averaged_over_directions_N_per_m": 2.2, "outer_atoms_move_out_from_slab_middle_A": [{"Hf": -0.12}, {"Hf": -0.33}]}, "ground_state": {"method": "r²SCAN", "program": "dft", "energy_above_hull_meV_per_atom": 0, "magnetic_order": "none"}, "notes_on_the_results": {"notes": ["Another cut of this face gives 2.04 J/m², as the mean of its two sides."]}, "run_times": {"this_property": ["The learned potential PET-OMat, first guess at the structure, which DFT may not use (9 atoms): 10 s on 4 vCPUs (AMD EPYC).", "The learned potential PET-OMat, screening and relaxations of candidate slabs, 4 runs (at most 112 atoms): from 33 s (1 face) to 3.0 min (8 faces) on 16 vCPUs, summing to 5.4 min.", "r²SCAN relaxation in a fixed cell, 2 runs (cell with vacuum, 5 steps): 2.2 min (36 atoms, 25 k-points) and 4.7 min (18 atoms, 55 k-points) on 4 vCPUs (Intel Xeon).", "r²SCAN relaxation in a fixed cell, 2 runs (33 k-points, cell with vacuum, 6 steps): 43 s (27 atoms) and 1.8 min (36 atoms) on 16 vCPUs (AMD EPYC).", "r²SCAN single point, 3 runs: from 48 s (9 atoms, 980 k-points) to 1.7 min (18 atoms, 119 k-points, cell with vacuum) on 4 vCPUs, summing to 3.7 min.", "r²SCAN single point, 3 runs: from 80 s (36 atoms, 68 k-points, cell with vacuum) to 2.8 min (27 atoms, 68 k-points, cell with vacuum) on 16 vCPUs, summing to 5.5 min.", "r²SCAN single point, 3 runs: from 1.8 min (9 atoms, 1,156 k-points) to 3.1 min (27 atoms, 68 k-points, cell with vacuum) on 4 vCPUs, summing to 7.5 min.", "r²SCAN relaxation in a fixed cell (27 atoms, 33 k-points, cell with vacuum, 5 steps): 3.9 min on 4 vCPUs (Intel Xeon Platinum 8175M).", "Together these used 5.1 vCPU-hours.", "These runs were for 5 cuts of its faces together."]}}